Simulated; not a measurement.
{"what": "The passage of one Sn atom through monolayer GaS with one S vacancy in the upper face.", "series": ["Metals through monolayer GaS with one S vacancy in the upper face (the metal changes)", "Sn through openings in monolayer GaS (the opening changes)", "Sn through sheets with one chalcogen vacancy in the upper face (the sheet changes)"], "method": "Plane-wave PAW DFT in our DFT code, with a smooth cutoff about 360 eV, Gaussian smearing of 0.01 eV, a dipole correction and a search for lower electronic states at each minimum and top. Structures, and every value that names no other method, are from r²SCAN+rVV10 on Γ alone, at its own lattice constant. The values of HSE06+rVV10, rev-vdW-DF2, RPBE are single points at those structures, and not their own minima or saddles. HSE06's rVV10 has our DFT code's own fitted damping. RPBE has no dispersion. Each value under energies includes the change that r²SCAN+rVV10 gave on a Γ-centred 3×3 k-mesh. The periodic cell is neutral, with one guest, and the sheet free-standing, with no substrate, metal film or field. Energies are static, with no zero-point or thermal terms, and with collinear spin and no spin–orbit coupling.", "search": "The learned potential PET-MAD-S 1.6 proposed the structures: it dropped the atom on up to ten spots of each face (or of one, where they're alike) and put it at 16 random places in the sheet, all within 2.7 Å of the defect's middle, and relaxed 12 ways through, of which 3 had their minima relaxed in DFT. The minima and tops given here were then relaxed in r²SCAN+rVV10, with every atom free and the cell fixed, the tops by a climbing elastic band. The atom was also dropped into the widest channel in r²SCAN+rVV10 itself. The path is the lowest over all those hops, which may be joined through copies by symmetry. Hops that looked far lower than the highest weren't climbed. No path was tried on which the atom stays behind in place of one of the sheet's, so a lower route may exist.", "lab_check": "The barriers are unchecked, as we found no measured one for a metal's passage through a known opening. Against related measurements, mostly on supported sheets or bulk crystals, r²SCAN+rVV10 missed two of our marks. Taking a top under the free atom's energy plus 0.3 eV as passable, it gave 4 of 5 reported outcomes (3 of them inferred with DFT's help), but not the only one that was blocked, Au at bilayer silica. For K on graphene it gave a binding 46% (0.46 eV) stronger, and a height just over 7% lower, than those on graphite, against marks of 25% and 7%. It met our marks on 6 bond lengths in graphene's holes (1.2% off on average; 4 are EXAFS fits of N-doped carbon powders) and on adatoms' sites and magnetism (5 of 6 right, but not Co's site).", "known_errors": "The search can miss a lower path or minimum. A second one, with other random starts and twice the effort, moved 5 of 58 random cases' barriers by over 0.1 eV: one down by 0.4 eV (53%), and four up by 8 to 14%. Another learned potential led DFT to a barrier over 0.1 eV lower in 2 of 27 (by 4 to 5%), and to such a deeper minimum in 1 of 28 (by 7% of its binding). Cells about twice as large moved 10 barriers by 0.05 eV on average (1.5% of their mean, but 45% of the smallest), and their binding energies by up to 7%, though the cases that depend most on the k-mesh weren't among them. In 4 cases VASP, on the same structures, differed by up to 0.02 eV in the barrier (at most 8%) and up to 0.13 eV in the binding energy (29% of that one).", "definitions": "A minimum counts if the guest has pulled none of the sheet's atoms from its place and lies within 3.5 Å of the defect's axis, or else only where no other was found. A landing is the lowest such one that an atom dropped from that side relaxed into, which can lie within the sheet, or at which the proposed paths stopped at over 2.8 Å from the middle on that side, if the way from there has the same top. A barrier is the path's top over that landing, so it leaves out the energy to get away again afterwards. The binding energy is the free atom's and the empty sheet's, less that of the deepest minimum that counts, which needn't lie on the path. A height is over the sheet's middle plane, as that lies about the atom. The solid metal is β-Sn. An atom is out of its place if it has lost over half of its bonds or, except at a landing, if the guest has taken its site. Such exchanges weren't searched for, and can lie much deeper.", "empty_sheet": {"cell": "Ga32S31", "unstrained_lattice_constant_A": 3.577, "faces_are_alike": false, "widest_straight_channel_radius_to_the_nuclei_A": 1.96, "cell_moment_muB": {"r²SCAN+rVV10": 0.0, "HSE06+rVV10": 0.0, "rev-vdW-DF2": 0.0, "RPBE": 0.0}, "highest_filled_and_lowest_empty_level_from_the_upper_vacuum_eV": {"r²SCAN+rVV10": [-6.12, -4.05], "HSE06+rVV10": [-6.36, -3.89]}, "about": "This is the lowest form that was found from starts near the plain cut. One whose atoms have hopped to other sites could be lower.", "largest_move_as_the_opening_relaxed_A": 0.27}, "free_atom_moment_muB": {"r²SCAN+rVV10": 2.0, "HSE06+rVV10": 2.0, "rev-vdW-DF2": 2.0, "RPBE": 2.0}, "outcome": "On the way from below the atom meets a trap, out of which it has to climb about 2.0 eV in r²SCAN+rVV10, more than the barrier from that side. In r²SCAN+rVV10 the cell's moment is 2 μB at the upper landing and 0 at the top, so the barrier assumes that the spin changes freely on the way.", "energies": {"barrier_from_above_eV": {"r²SCAN+rVV10": 2.91, "HSE06+rVV10": 2.63, "rev-vdW-DF2": 2.35, "RPBE": 2.51}, "barrier_from_below_eV": {"r²SCAN+rVV10": 1.46, "HSE06+rVV10": 1.18, "rev-vdW-DF2": 1.23, "RPBE": 1.51}, "binding_energy_eV": {"r²SCAN+rVV10": 2.6, "HSE06+rVV10": 2.6, "rev-vdW-DF2": 2.34, "RPBE": 1.62}, "top_over_the_free_atom_eV": {"r²SCAN+rVV10": 0.31, "HSE06+rVV10": 0.03, "rev-vdW-DF2": 0.0, "RPBE": 0.9}, "deepest_minimum_over_the_solid_metal_eV": {"r²SCAN+rVV10": 0.79}, "top_over_the_solid_metal_eV": {"r²SCAN+rVV10": 3.7}, "deepest_minimum_over_an_adatom_on_the_perfect_sheet_eV": {"r²SCAN+rVV10": -1.78, "HSE06+rVV10": -1.81, "rev-vdW-DF2": -1.49, "RPBE": -1.25}, "top_over_an_adatom_on_the_perfect_sheet_eV": {"r²SCAN+rVV10": 1.13, "HSE06+rVV10": 0.82, "rev-vdW-DF2": 0.86, "RPBE": 1.26}}, "agreement": {"barrier_from_above": "The 4 functionals span 0.56 eV (19% of r²SCAN+rVV10's value), and agree on the sign.", "binding_energy": "The 4 functionals span 0.98 eV (38% of r²SCAN+rVV10's value), and agree on the sign.", "top_over_the_free_atom": "The 4 functionals span 0.90 eV (290% of r²SCAN+rVV10's value), and agree on the sign."}, "rates": {"about": "log₁₀ of the passages a second of an atom at the upper landing, by Arrhenius's law with an assumed, and not calculated, attempt frequency of 10¹³ per second. It leaves out getting away on the far side, and the atom's leaving by easier ways.", "at_100_C": {"r²SCAN+rVV10": -26.3, "HSE06+rVV10": -22.5, "rev-vdW-DF2": -18.7, "RPBE": -20.9, "spread_in_decades": 7.6}, "at_400_C": {"r²SCAN+rVV10": -8.8, "HSE06+rVV10": -6.7, "rev-vdW-DF2": -4.6, "RPBE": -5.8, "spread_in_decades": 4.2}}, "landing_from_above": {"height_A": 3.28, "nearest_neighbours_A": {"Ga": [2.83, 2.83, 2.83]}, "guest_hirshfeld_moment_muB": 0.76, "guest_bader_charge_e": 0.2, "largest_move_of_a_sheet_atom_A": 0.18, "cell_moment_muB": {"r²SCAN+rVV10": 2.0, "HSE06+rVV10": 2.0, "rev-vdW-DF2": 2.0, "RPBE": 2.0}, "highest_filled_and_lowest_empty_level_from_the_upper_vacuum_eV": {"r²SCAN+rVV10": [-5.7, -4.78], "HSE06+rVV10": [-5.92, -4.66]}}, "landing_from_below": {"height_A": -4.36, "nearest_neighbours_A": {"S": [2.66, 2.69]}, "guest_hirshfeld_moment_muB": 0.73, "guest_bader_charge_e": 0.67, "largest_move_of_a_sheet_atom_A": 0.46, "cell_moment_muB": {"r²SCAN+rVV10": 0.0, "HSE06+rVV10": 0.0, "rev-vdW-DF2": 0.0, "RPBE": 0.0}, "highest_filled_and_lowest_empty_level_from_the_upper_vacuum_eV": {"r²SCAN+rVV10": [-5.08, -4.47], "HSE06+rVV10": [-5.24, -4.36]}}, "top_of_the_path": {"height_A": -0.09, "nearest_neighbours_A": {"Ga": [2.47, 2.72], "S": [2.6]}, "guest_hirshfeld_moment_muB": 0.0, "guest_bader_charge_e": 0.48, "sheet_bonds_opened": ["Ga–Ga from 2.47 to 3.66 Å", "Ga–S from 2.36 to 2.88 Å", "Ga–S from 2.33 to 3.66 Å", "Ga–S from 2.33 to 3.66 Å"], "sheet_bonds_made": ["Ga–S from 4.06 to 2.28 Å"], "largest_move_of_a_sheet_atom_A": 2.18, "cell_moment_muB": {"r²SCAN+rVV10": 0.0, "HSE06+rVV10": 0.0, "rev-vdW-DF2": 0.0, "RPBE": 0.0}, "highest_filled_and_lowest_empty_level_from_the_upper_vacuum_eV": {"r²SCAN+rVV10": [-5.24, -4.04], "HSE06+rVV10": [-5.39, -3.92]}, "energy_of_bending_the_sheet_alone_eV": 5.03}, "path": {"about": "From above to below, in r²SCAN+rVV10, without the finer mesh. Energies count from the landing from above, and the images' include the smearing's entropy.", "steps": [{"minimum_eV": 0.0, "height_A": 3.28, "nearest_neighbours_A": {"Ga": [2.83, 2.83, 2.83]}}, {"hop": "climbed", "top_eV": 2.15, "images_height_A": [3.28, 3.29, 3.19, 2.79, 2.11, 1.51, 1.05, 1.09, 1.26], "images_eV": [0.0, 0.03, 0.4, 1.42, 2.07, 2.15, 1.88, 1.43, 0.38], "images_cell_moment_muB": [2.0, 0.0, 0.0, 0.0, 0.0, 0.0, 0.0, 0.0, 0.0]}, {"minimum_eV": 0.38, "height_A": 1.26, "nearest_neighbours_A": {"Ga": [2.62, 2.63, 2.79], "S": [2.63]}}, {"hop": "climbed", "top_eV": 2.75, "images_height_A": [1.26, 1.22, 1.21, 1.03, 0.67, 0.43, 0.23, -0.09, -0.46], "images_eV": [0.38, 0.39, 0.47, 0.78, 1.22, 1.83, 2.51, 2.75, 2.64], "images_cell_moment_muB": [0, 0, 0, 0, 0, 0, 0, 0, 0]}, {"minimum_eV": 2.64, "height_A": -0.46, "nearest_neighbours_A": {"Ga": [2.51], "S": [2.6, 2.61]}}, {"hop": "climbed", "top_eV": 2.74, "images_height_A": [-0.46, -0.81, -1.11, -1.16, -1.09, -1.02, -0.9], "images_eV": [2.64, 2.74, 1.93, 1.85, 1.97, 1.46, 0.91], "images_cell_moment_muB": [0, 0, 0, 0, 0, 0, 0], "its_dips_relaxed": [{"minimum_eV": 1.76, "height_A": -1.23, "nearest_neighbours_A": {"S": [2.53, 2.53, 2.53], "Ga": [2.62]}}]}, {"minimum_eV": 0.91, "height_A": -0.9, "nearest_neighbours_A": {"S": [2.53, 2.53, 2.53]}}, {"hop": "climbed", "top_eV": 1.5, "images_height_A": [-0.9, -0.91, -0.9, -0.89, -1.0, -0.97, -0.94, -0.88, -0.88], "images_eV": [0.91, 0.98, 1.18, 1.54, 1.27, 0.87, 0.78, 0.75, 0.74], "images_cell_moment_muB": [0, 0, 0, 0, 0, 0, 0, 0, 0]}, {"minimum_eV": 0.74, "height_A": -0.88, "nearest_neighbours_A": {"S": [2.5, 2.54, 2.54]}}, {"hop": "climbed", "top_eV": 2.11, "images_height_A": [-0.88, -1.04, -0.81, -0.83, -0.85, -1.24, -0.91, -0.93], "images_eV": [0.74, 1.09, 1.2, 1.17, 1.25, 1.05, 2.11, 2.03], "images_cell_moment_muB": [0, 0, 0, 0, 0, 0, 0, 0], "its_dips_relaxed": [{"minimum_eV": 0.91, "height_A": -1.32, "nearest_neighbours_A": {"S": [2.53, 2.53, 2.54]}}]}, {"minimum_eV": 2.03, "height_A": -0.93, "nearest_neighbours_A": {"S": [2.5, 2.54, 2.54]}}, {"hop": "climbed", "top_eV": 2.49, "images_height_A": [-0.93, -0.93, -1.06, -0.79, -1.26, -1.23, -1.25], "images_eV": [2.03, 1.36, 1.52, 1.83, 2.49, 2.44, 2.1], "images_cell_moment_muB": [0, 0, 0, 0, 0, 0, 0], "its_dips_relaxed": [{"minimum_eV": 0.91, "height_A": -0.9, "nearest_neighbours_A": {"S": [2.53, 2.53, 2.54]}}]}, {"minimum_eV": 2.1, "height_A": -1.25, "nearest_neighbours_A": {"S": [2.5, 2.5, 2.51], "Ga": [2.7]}}, {"hop": "climbed", "top_eV": 2.34, "images_height_A": [-1.25, -1.24, -1.29, -1.24, -1.31], "images_eV": [2.1, 2.37, 1.13, 1.31, 0.91], "images_cell_moment_muB": [0, 0, 0, 0, 0], "its_dips_relaxed": [{"minimum_eV": 1.1, "height_A": -1.3, "nearest_neighbours_A": {"S": [2.49, 2.5, 2.5], "Ga": [2.72]}}]}, {"minimum_eV": 0.91, "height_A": -1.31, "nearest_neighbours_A": {"S": [2.53, 2.53, 2.53]}}, {"hop": "climbed", "top_eV": 1.33, "images_height_A": [-1.31, -1.24, -1.3, -1.31, -1.3], "images_eV": [0.91, 1.31, 1.11, 1.33, 1.0], "images_cell_moment_muB": [0, 0, 0, 0, 0], "its_dips_relaxed": [{"minimum_eV": 1.1, "height_A": -1.3, "nearest_neighbours_A": {"S": [2.49, 2.5, 2.5], "Ga": [2.72]}}]}, {"minimum_eV": 1.0, "height_A": -1.3, "nearest_neighbours_A": {"S": [2.5, 2.5, 2.51], "Ga": [2.72]}}, {"hop": "climbed", "top_eV": 2.52, "images_height_A": [-1.3, -1.2, -1.32, -2.13, -3.48], "images_eV": [1.0, 1.37, 1.72, 2.52, 0.75], "images_cell_moment_muB": [0, 0, 0, 0, 0]}, {"minimum_eV": 0.75, "height_A": -3.48, "nearest_neighbours_A": {"S": [2.55, 2.58, 2.67]}}, {"hop": "climbed", "top_eV": 1.77, "images_height_A": [-3.49, -3.64, -3.58, -3.47, -3.56, -4.1, -4.25], "images_eV": [0.75, 1.77, 1.37, 1.2, 0.81, 1.73, 1.48], "images_cell_moment_muB": [0, 0, 0, 0, 0, 0, 0], "its_dips_relaxed": [{"minimum_eV": 0.75, "height_A": -3.49, "nearest_neighbours_A": {"S": [2.55, 2.58, 2.67]}}]}, {"minimum_eV": 1.48, "height_A": -4.25, "nearest_neighbours_A": {"S": [2.6, 2.65, 2.67]}}, {"hop": "not climbed, as it looked far lower than the highest"}, {"minimum_eV": 1.33, "height_A": -4.36, "nearest_neighbours_A": {"S": [2.66, 2.69]}}], "crosses_this_far_from_the_axis_A": 1.4, "higher_paths_tops_eV": [2.98, 3.11]}, "structures": {"about": "Cartesian positions in Å, from r²SCAN+rVV10, of the guest and of 24 of the sheet's atoms about its way.", "cell": [[14.308, 0.0, 0.0], [-7.154, 12.391, 0.0], [0.0, 0.0, 19.0]], "empty": ["Ga -1.56 0.90 1.17", "Ga -1.74 1.00 -1.29", "S 0.00 0.00 -2.47", "S -1.74 2.99 2.26", "S -1.79 3.10 -2.29", "Ga 0.00 -1.80 1.17", "Ga 0.00 -2.01 -1.29", "S 1.72 -3.00 2.26", "S 1.79 -3.10 -2.29", "Ga 1.56 0.90 1.17", "Ga 1.74 1.00 -1.29", "S 3.46 0.01 2.26", "S 3.58 0.00 -2.29", "Ga 0.00 4.12 1.22", "Ga 0.00 4.14 -1.22", "S 1.74 2.99 2.26", "S 1.79 3.10 -2.29", "Ga 3.57 -2.06 1.22", "S -3.46 0.01 2.26", "S -3.58 0.00 -2.29", "Ga -3.57 -2.06 1.22", "Ga -3.59 -2.07 -1.22", "S -1.72 -3.00 2.26", "S -1.79 -3.10 -2.29"], "landing_from_above": ["Sn 0.00 0.00 3.27", "Ga -1.70 0.98 1.23", "Ga -1.77 1.02 -1.22", "S 0.00 0.00 -2.33", "S -1.79 3.10 2.28", "S -1.79 3.10 -2.28", "Ga 0.00 -1.97 1.23", "Ga 0.00 -2.04 -1.22", "S 1.79 -3.10 2.28", "S 1.79 -3.09 -2.28", "Ga 1.70 0.98 1.23", "Ga 1.77 1.02 -1.22", "S 3.58 0.00 2.28", "S 3.57 0.00 -2.28", "Ga 0.00 4.14 1.22", "Ga 0.00 4.14 -1.22", "S 1.79 3.10 2.27", "S 1.79 3.10 -2.28", "Ga 3.58 -2.07 1.22", "S -3.58 0.00 2.28", "S -3.57 0.00 -2.28", "Ga -3.58 -2.07 1.22", "Ga -3.58 -2.07 -1.22", "S -1.79 -3.10 2.28", "S -1.79 -3.09 -2.28"], "landing_from_below": ["Sn -1.86 0.00 -4.31", "Ga -1.19 0.69 1.34", "Ga -1.65 1.06 -1.03", "S -0.01 -0.04 -2.40", "S -1.70 2.98 2.28", "S -1.76 3.07 -2.23", "Ga -0.20 -1.86 1.22", "Ga -0.02 -2.13 -1.24", "S 1.66 -2.98 2.22", "S 1.79 -3.12 -2.34", "Ga 1.50 1.09 1.19", "Ga 1.85 1.10 -1.28", "S 3.41 0.06 2.19", "S 3.60 0.01 -2.37", "Ga -0.01 4.15 1.26", "Ga 0.02 4.16 -1.19", "S 1.80 3.14 2.29", "S 1.78 3.16 -2.36", "Ga 3.48 -2.01 1.18", "S -3.43 -0.02 2.26", "S -3.49 -0.02 -2.16", "Ga -3.59 -2.09 1.28", "Ga -3.57 -2.17 -1.16", "S -1.82 -3.14 2.33", "S -1.82 -3.14 -2.34"], "top_of_the_path": ["Sn -1.36 -0.22 -0.03", "Ga -1.30 0.73 3.33", "Ga -1.60 2.24 0.01", "S 0.04 -0.15 -2.21", "S -1.85 3.25 2.04", "S -1.82 3.19 -2.03", "Ga -0.01 -2.38 0.92", "Ga 0.16 -2.35 -1.54", "S 1.75 -3.06 2.26", "S 1.96 -3.25 -2.60", "Ga 1.51 0.91 1.11", "Ga 1.87 0.98 -1.31", "S 3.43 -0.01 2.20", "S 3.65 -0.04 -2.44", "Ga 0.13 4.29 1.21", "Ga 0.12 4.25 -1.27", "S 1.71 3.01 2.26", "S 1.75 3.08 -2.40", "Ga 3.51 -2.05 1.11", "S -3.52 -0.03 2.26", "S -3.49 0.00 -2.19", "Ga -3.59 -2.12 1.19", "Ga -3.60 -2.07 -1.27", "S -1.76 -3.16 2.23", "S -1.83 -3.19 -2.40"]}, "run_times": ["relaxation with r²SCAN+rVV10 in our DFT code (4 atoms): 8 s on 8 vCPUs (AMD EPYC).", "starting structures, relaxed by the learned potential PET-MAD-S 1.6 (63 atoms): 28 s on 4 vCPUs (AMD EPYC).", "r²SCAN+rVV10 relaxations in our DFT code, with searches for lower electronic states, 43 runs (63 to 64 atoms): 27 to 290 s each on 16 vCPUs (AMD EPYC, Intel Xeon).", "a search for resting places and paths, by the learned potential PET-MAD-S 1.6 (64 atoms): 1,654 s on 8 vCPUs (AMD EPYC).", "r²SCAN+rVV10 climbing elastic band in our DFT code, with a search for lower electronic states at its top, 14 runs (64 atoms): 199 to 2,962 s each on 16 vCPUs (AMD EPYC, Intel Xeon).", "single points in our DFT code, with searches for lower electronic states, by r²SCAN+rVV10, rev-vdW-DF2, RPBE, 5 runs (1 to 64 atoms): 187 to 1,505 s each on 16 vCPUs (AMD EPYC, AMD EPYC 9755, Intel Xeon).", "HSE06+rVV10 single point in our DFT code, started from r²SCAN+rVV10's, with searches for lower electronic states, 4 runs (1 to 64 atoms): 18 to 27 s each on one H100.", "single points in our DFT code, with searches for lower electronic states, by r²SCAN+rVV10 (63 atoms): 145 s on 16 vCPUs (Intel Xeon).", "HSE06+rVV10 single point in our DFT code, started from r²SCAN+rVV10's, with searches for lower electronic states (63 atoms): 15 s on one H200.", "r²SCAN+rVV10 relaxation of the solid metal in our DFT code (2 atoms): 25 s on 8 vCPUs (AMD EPYC 9755)."]}